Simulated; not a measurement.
{"material": "amorphous SiO₂/largely crystalline HfO₂ with an oxide layer of 75% Sn and 25% Y", "family": "dipole layers between amorphous silica and largely crystalline hafnia", "design": {"dopant": "Sn", "codopant": "Y", "share": 25}, "added_cations_1e14_per_cm2": {"Sn": 5.44, "Y": 1.81}, "method": "Learned potentials made this structure. NEP89 quenched the two films, and PET-MAD relaxed them, and then, with every mass set to 25 u, melted the middle of the stack at 5000 K, held it at 3200 K for 4.5 ps, cooled it to 1400 K in 9 ps and then to 100 K, and relaxed it. r²SCAN at 500 eV (PAW, Γ point, dipole correction) then relaxed it for up to 12 steps, towards 0.12 eV/Å. Atoms tagged 0 stayed where the potentials put them, and those tagged 2 moved as one body. The undoped stacks' and crystalline oxides' values were calculated beforehand in the DFT code, with the same PAW files. A threshold shift is the vacuum step of a blank, which is the same stack with a layer of HfO₂, less this stack's.", "check_against_measurements": "This method missed its check: for six elements, differences between mean shifts were 0.32 V off, where 0.25 was allowed and predicting no change gives 0.44. That supports a large change's direction, and not its size. The other quantities are unchecked. No measured shift was compared for Sn. Measured with Y alone, in other stacks: −0.14 V for 0.1 nm of its oxide, and −0.22 V for 0.7 nm (Zheng et al., IEEE Transactions on Electron Devices, 2022).", "limits": "There is no silicon channel, gate metal or fixed charge, and the layer was put at the interface by hand. The potentials have no explicit long-range electrostatics. PET-MAD's energies favour large dipoles more than r²SCAN's do, so it probably exaggerates differences between layers. The slab's free faces can set its gap. The melt's height is fixed by an assumed volume for each oxide, which the added thickness mostly repeats.", "note": "This is one small glass. Its step scatters from glass to glass by 0.6 to 1.2 V, depending on the layer, so only the mean of many is a prediction. A state's shares are as the DFT code divides it among the atoms, and another division would give other shares.", "zero_of_the_shifts": "The blank only adds HfO₂ to HfO₂, which should shift nothing, yet its vacuum step lies 0.26 ± 0.05 V from that of the stack with no layer, for an unknown cause. So the zero of these shifts is unsure by about that much, and those from the blank were mostly more negative than the measured ones. This layer's mean shift is negative from the blank and positive from the stack with no layer, so the calculation doesn't show which way it moves a threshold.", "threshold_shift_of_all_cells_V": {"mean": -0.056, "standard_error": 0.067, "cells": 123, "mean_from_the_stack_with_no_layer": 0.187}, "r2SCAN": {"vacuum_step_hafnia_less_silica_eV": -0.7, "slab_gap_eV": 2.855, "highest_filled_state_shares": {"O": 0.94, "Si": 0.0, "Hf": 0.05, "Sn": 0.0, "Y": 0.01}, "lowest_empty_state_shares": {"O": 0.6, "Si": 0.03, "Hf": 0.04, "Sn": 0.32, "Y": 0.01}, "threshold_shift_V": -1.002, "largest_force_left_eV_per_angstrom": 0.071, "dopants": {"Sn": {"effective_coordination_number": 4.68, "oxygen_bond_angstrom": 1.998, "share_of_its_oxygens_on_Si": 0.36, "share_of_its_oxygens_on_Hf": 0.59}, "Y": {"effective_coordination_number": 6.53, "oxygen_bond_angstrom": 2.344, "share_of_its_oxygens_on_Si": 0.0, "share_of_its_oxygens_on_Hf": 0.92}}, "Si_O_Si_bridges": 44, "oxygens_on_one_Si": 8, "O_O_bonds": 0}, "structure_from_the_learned_potentials": {"cell_angstrom": [10.5, 10.5, 29.0], "elements": "O O O O O Si Si Si Si O Si Si O O O O O O O O Si Si O O Si Si O O O O Si O O Si Si O O Si O O Si Si Si Si O Si O O O O O O Si Si O O O Si O O O O O Si O O O O O Si O O Hf O Hf Hf Hf Hf O O O O O O O O O O O Hf O O O O O O O O O O O O O O Hf Hf Hf O O O O O Hf Hf Hf O O O O O Hf Hf Hf Hf Hf Hf O Hf O Hf Hf O O O O O Hf Hf O O Hf O O O Sn O O O O Sn O O O O Y O O Y Sn O Sn O O O Sn Sn O", "tags": "01101001111001001110010101100011110000111111101110000111000000000011100122111121112121122122212112121221121221212121121212212222112211112122211211111111111111111111111", "positions_angstrom": [[1.5, 6.109, 8.523], [9.518, 1.192, 14.209], [0.752, 10.416, 11.203], [9.453, 1.032, 5.196], [0.643, 5.088, 11.053], [4.208, 8.184, 6.201], [9.647, 2.476, 5.991], [9.99, 3.946, 11.081], [1.283, 5.906, 12.318], [3.704, 9.238, 10.543], [7.444, 3.9, 9.45], [3.072, 6.487, 8.389], [7.533, 4.379, 7.892], [5.393, 4.98, 12.882], [8.498, 3.562, 5.577], [2.8, 2.696, 7.515], [2.289, 1.497, 9.829], [0.011, 2.498, 10.551], [3.781, 3.68, 11.319], [9.347, 2.106, 7.554], [7.524, 4.675, 6.306], [7.863, 1.048, 13.941], [7.769, 8.031, 7.635], [1.792, 2.192, 12.381], [6.704, 9.218, 7.664], [0.454, 7.416, 8.767], [6.712, 5.423, 18.039], [3.265, 4.152, 5.431], [8.193, 6.123, 5.921], [9.105, 8.671, 5.395], [1.192, 1.48, 10.994], [6.082, 2.734, 11.95], [9.378, 0.062, 9.6], [6.815, 1.522, 11.202], [9.963, 10.041, 5.707], [0.976, 9.902, 5.188], [5.645, 8.907, 6.479], [2.952, 1.328, 8.38], [5.727, 0.401, 10.864], [6.938, 1.231, 18.01], [5.355, 4.101, 11.517], [3.557, 7.705, 11.172], [0.049, 9.471, 10.035], [2.961, 3.358, 12.693], [9.968, 7.876, 10.096], [2.338, 2.895, 5.958], [7.778, 0.821, 12.315], [3.711, 6.699, 9.89], [6.116, 4.571, 10.154], [3.351, 7.867, 7.554], [0.69, 3.065, 5.826], [9.98, 10.101, 7.329], [4.397, 5.188, 6.069], [4.865, 10.105, 9.773], [5.855, 9.073, 9.033], [9.489, 3.715, 12.617], [5.934, 4.643, 5.866], [2.359, 10.478, 5.803], [3.961, 5.355, 7.637], [3.424, 9.337, 5.381], [2.252, 0.192, 7.435], [2.692, 1.472, 5.208], [4.458, 0.77, 8.643], [8.807, 7.499, 6.528], [10.143, 7.243, 7.391], [4.354, 6.725, 5.454], [1.208, 8.878, 8.991], [8.783, 4.472, 10.161], [7.431, 2.268, 9.836], [9.003, 0.622, 8.111], [7.481, 0.161, 7.681], [2.09, 7.226, 11.812], [3.971, 5.076, 23.383], [5.121, 3.325, 23.808], [7.737, 8.626, 19.581], [5.527, 3.31, 18.283], [0.036, 7.211, 17.352], [0.161, 0.033, 18.348], [10.371, 3.335, 23.812], [1.592, 10.395, 20.161], [4.276, 4.823, 18.774], [1.619, 3.434, 20.197], [2.679, 3.333, 23.759], [7.379, 7.229, 13.35], [5.442, 5.077, 21.994], [8.969, 4.314, 18.193], [4.166, 8.859, 18.642], [5.441, 8.578, 21.992], [10.368, 10.334, 23.807], [0.036, 10.019, 15.3], [7.926, 10.332, 23.758], [7.968, 8.582, 21.8], [5.442, 1.58, 21.989], [4.437, 1.983, 19.259], [2.676, 10.33, 23.755], [1.035, 8.648, 18.379], [2.876, 6.881, 17.983], [2.72, 1.585, 21.8], [2.288, 0.472, 17.876], [2.719, 8.584, 21.795], [0.962, 8.035, 15.759], [5.118, 10.329, 23.805], [5.116, 6.827, 23.807], [0.078, 1.236, 16.67], [2.755, 1.656, 16.255], [1.307, 10.335, 22.282], [2.574, 1.726, 19.597], [7.97, 5.081, 21.802], [10.367, 6.831, 23.808], [8.969, 6.584, 15.992], [7.924, 6.835, 23.758], [4.368, 2.913, 16.488], [6.56, 3.329, 22.282], [8.0, 1.385, 19.681], [1.31, 3.335, 22.284], [2.074, 2.954, 17.873], [9.065, 7.03, 19.005], [7.971, 1.584, 21.801], [6.772, 8.687, 17.76], [7.928, 3.332, 23.759], [2.301, 5.137, 19.081], [3.969, 8.578, 23.38], [9.219, 8.582, 23.386], [7.989, 5.345, 19.629], [6.556, 6.828, 22.283], [9.222, 5.081, 23.386], [2.675, 6.834, 23.751], [3.974, 1.578, 23.383], [1.642, 6.719, 20.205], [0.075, 3.214, 17.427], [6.558, 10.33, 22.282], [0.191, 8.584, 21.996], [6.982, 3.339, 19.953], [9.888, 1.948, 18.983], [9.704, 9.094, 13.782], [9.631, 9.346, 16.988], [9.223, 1.584, 23.387], [2.552, 8.477, 19.648], [0.192, 1.587, 21.996], [2.72, 5.079, 21.798], [1.305, 6.833, 22.279], [6.745, 10.313, 20.229], [7.156, 2.451, 14.25], [0.19, 5.083, 21.994], [10.407, 2.998, 14.162], [4.451, 0.132, 16.191], [6.674, 6.903, 20.142], [6.269, 5.311, 15.228], [3.883, 2.777, 13.899], [6.313, 10.349, 16.741], [1.442, 2.99, 15.336], [4.587, 7.626, 12.402], [0.764, 5.292, 17.719], [9.487, 3.825, 15.71], [3.005, 8.854, 16.396], [6.769, 3.274, 16.625], [0.114, 6.206, 13.38], [5.087, 6.932, 17.88], [5.562, 6.772, 13.905], [9.15, 10.093, 19.61], [5.556, 3.403, 14.889], [1.985, 0.005, 15.194], [2.19, 4.749, 13.09], [7.335, 10.417, 15.0], [9.157, 7.288, 14.081], [7.915, 4.876, 16.45], [4.686, 7.557, 15.581]]}, "structure_after_r2SCAN": {"cell_angstrom": [10.5, 10.5, 29.0], "elements": "O O O O O Si Si Si Si O Si Si O O O O O O O O Si Si O O Si Si O O O O Si O O Si Si O O Si O O Si Si Si Si O Si O O O O O O Si Si O O O Si O O O O O Si O O O O O Si O O Hf O Hf Hf Hf Hf O O O O O O O O O O O Hf O O O O O O O O O O O O O O Hf Hf Hf O O O O O Hf Hf Hf O O O O O Hf Hf Hf Hf Hf Hf O Hf O Hf Hf O O O O O Hf Hf O O Hf O O O Sn O O O O Sn O O O O Y O O Y Sn O Sn O O O Sn Sn O", "tags": "01101001111001001110010101100011110000111111101110000111000000000011100122111121112121122122212112121221121221212121121212212222112211112122211211111111111111111111111", "positions_angstrom": [[1.5, 6.109, 8.523], [9.711, 1.443, 13.971], [0.791, 10.491, 11.166], [9.453, 1.032, 5.196], [0.738, 5.184, 10.934], [4.208, 8.184, 6.201], [9.647, 2.476, 5.991], [10.076, 4.053, 10.967], [1.327, 6.029, 12.206], [3.717, 9.297, 10.51], [7.497, 3.961, 9.442], [3.072, 6.487, 8.389], [7.533, 4.379, 7.892], [5.59, 5.026, 12.883], [8.498, 3.562, 5.577], [2.8, 2.696, 7.515], [2.344, 1.547, 9.837], [0.065, 2.577, 10.475], [3.826, 3.874, 11.287], [9.347, 2.106, 7.554], [7.524, 4.675, 6.306], [8.053, 1.288, 13.782], [7.769, 8.031, 7.635], [1.829, 2.337, 12.329], [6.704, 9.218, 7.664], [0.46, 7.432, 8.766], [7.032, 5.826, 17.821], [3.265, 4.152, 5.431], [8.193, 6.123, 5.921], [9.105, 8.671, 5.395], [1.222, 1.56, 10.972], [6.01, 2.722, 11.864], [9.388, 0.073, 9.597], [6.846, 1.569, 11.13], [9.963, 10.041, 5.707], [0.976, 9.902, 5.188], [5.645, 8.907, 6.479], [2.952, 1.328, 8.38], [5.819, 0.39, 10.814], [7.287, 1.635, 17.745], [5.416, 4.167, 11.493], [3.597, 7.764, 11.099], [0.079, 9.505, 10.036], [3.007, 3.502, 12.652], [10.0, 7.905, 10.113], [2.338, 2.895, 5.958], [7.893, 0.952, 12.191], [3.738, 6.719, 9.859], [6.21, 4.663, 10.173], [3.351, 7.867, 7.554], [0.69, 3.065, 5.826], [9.98, 10.101, 7.329], [4.397, 5.188, 6.069], [4.901, 10.122, 9.751], [5.858, 9.054, 9.025], [9.558, 3.893, 12.488], [5.934, 4.643, 5.866], [2.359, 10.478, 5.803], [3.961, 5.355, 7.637], [3.424, 9.337, 5.381], [2.252, 0.192, 7.435], [2.692, 1.472, 5.208], [4.458, 0.77, 8.643], [8.807, 7.499, 6.528], [10.143, 7.243, 7.391], [4.354, 6.725, 5.454], [1.218, 8.899, 8.972], [8.869, 4.558, 10.043], [7.458, 2.336, 9.788], [9.003, 0.622, 8.111], [7.481, 0.161, 7.681], [2.131, 7.358, 11.739], [4.32, 5.531, 23.093], [5.47, 3.78, 23.518], [8.086, 9.07, 19.324], [5.837, 3.745, 18.061], [0.334, 7.626, 17.09], [0.483, 0.441, 18.052], [10.72, 3.79, 23.522], [1.926, 10.821, 19.865], [4.608, 5.256, 18.54], [1.942, 3.89, 19.898], [3.028, 3.788, 23.469], [7.534, 7.525, 13.077], [5.79, 5.532, 21.704], [9.308, 4.744, 17.958], [4.491, 9.34, 18.294], [5.789, 9.033, 21.702], [10.716, 10.789, 23.517], [0.309, 10.332, 15.038], [8.274, 10.787, 23.468], [8.316, 9.037, 21.51], [5.791, 2.035, 21.699], [4.746, 2.391, 18.976], [3.025, 10.785, 23.465], [1.421, 9.077, 18.039], [3.24, 7.312, 17.747], [3.069, 2.04, 21.51], [2.584, 0.91, 17.575], [3.067, 9.039, 21.505], [1.264, 8.411, 15.477], [5.467, 10.784, 23.514], [5.465, 7.282, 23.517], [0.285, 1.6, 16.386], [3.062, 2.091, 15.943], [1.655, 10.79, 21.992], [2.88, 2.16, 19.296], [8.318, 5.536, 21.512], [10.716, 7.286, 23.518], [9.212, 6.988, 15.774], [8.273, 7.29, 23.468], [4.649, 3.39, 16.26], [6.908, 3.784, 21.992], [8.354, 1.825, 19.406], [1.658, 3.79, 21.994], [2.393, 3.362, 17.577], [9.411, 7.469, 18.746], [8.32, 2.039, 21.511], [7.09, 9.077, 17.521], [8.277, 3.787, 23.469], [2.636, 5.592, 18.831], [4.318, 9.033, 23.09], [9.568, 9.037, 23.096], [8.338, 5.793, 19.378], [6.904, 7.284, 21.993], [9.571, 5.536, 23.096], [3.024, 7.289, 23.461], [4.323, 2.033, 23.093], [1.964, 7.186, 19.916], [0.4, 3.637, 17.174], [6.906, 10.785, 21.992], [0.539, 9.039, 21.706], [7.312, 3.766, 19.683], [10.255, 2.37, 18.719], [9.927, 9.384, 13.526], [9.932, 9.681, 16.742], [9.572, 2.039, 23.097], [2.9, 8.93, 19.355], [0.541, 2.042, 21.706], [3.069, 5.534, 21.508], [1.653, 7.288, 21.989], [7.088, 10.756, 19.937], [7.373, 2.717, 14.036], [0.539, 5.538, 21.704], [10.56, 3.252, 14.008], [4.738, 0.587, 15.901], [7.016, 7.349, 19.862], [6.501, 5.693, 15.091], [3.966, 2.953, 13.839], [6.534, 10.738, 16.585], [1.617, 3.365, 15.148], [4.686, 7.618, 12.256], [1.102, 5.719, 17.456], [9.723, 4.213, 15.49], [3.283, 9.289, 16.15], [7.068, 3.661, 16.392], [0.137, 6.371, 13.218], [5.427, 7.356, 17.626], [5.777, 7.051, 13.772], [9.494, 10.53, 19.34], [5.822, 3.74, 14.67], [2.231, 0.406, 14.928], [2.221, 4.896, 13.006], [7.558, 10.681, 14.858], [9.295, 7.622, 13.847], [8.197, 5.267, 16.245], [4.977, 7.974, 15.372]]}, "run_times": ["melt and quench of 2 cells with the learned potential PET-MAD, 64 runs (167 atoms): 2,192 to 5,399 s each on 4 vCPUs (AMD EPYC, Intel Xeon).", "r²SCAN relaxation, 127 runs (167 atoms): 117 to 1,279 s each on 16 vCPUs (AMD EPYC, Intel Xeon).", "HSE06 single point, 4 runs (167 atoms): 496 to 995 s each on 16 vCPUs (AMD EPYC, Intel Xeon)."]}